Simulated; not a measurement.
{"formula": "V2WMo", "space_group": "P4/mmm", "property": "plasma frequency and Fermi velocity", "method": {"name": "r²SCAN", "program": "The DFT code and BoltzTraP2 26.3.1", "known_error": "In our tests on 28 metals, its plasma frequencies missed the measured ones by 13% in the median and were mostly too high, most of all in the magnets Fe and FeSn, at 1.7 and 2.6 times the measured."}, "notes": ["BoltzTraP2 interpolated the bands from 315 irreducible k-points. The sums over the Fermi surface are at 300 K, without spin–orbit coupling. The plasma frequency is Drude's, unscreened. All electrons are taken to have one mean free path λ, which isn't calculated. Correlations that make electrons heavier are left out."], "structure": {"cell": {"a": 4.329, "c": 3.061}, "sites": [["V", "2e", 0, 0.5, 0.5], ["W", "1a", 0, 0, 0], ["Mo", "1c", 0.5, 0.5, 0]], "relaxed_in": "r²SCAN", "starting_structure": "a calculated one from the Alexandria database"}, "values": {"plasma_frequency_eV": 7.65, "rms_fermi_velocity_1e5_m_per_s": 6.77, "resistivity_times_mean_free_path_1e-16_ohm_m2": 6.25, "lowest_plasma_frequency_eV": 7.59, "highest_plasma_frequency_eV": 7.75, "resistivity_times_mean_free_path_along_best_axis_1e-16_ohm_m2": 6.11, "resistivity_times_mean_free_path_along_worst_axis_1e-16_ohm_m2": 6.33}, "ground_state": {"method": "r²SCAN", "program": "dft", "energy_above_hull_meV_per_atom": 8, "magnetic_order": "none"}, "notes_on_the_results": {"notes": ["The plasma frequency is 7.59 eV in the ab plane and 7.75 along c, with a root mean square of 7.65. On their own k-mesh, these sums have 0.70 states per eV and atom at the Fermi level.", "The resistivity times λ is 6.33 × 10⁻¹⁶ Ω m² in the ab plane and 6.11 along c, with a harmonic mean of 6.25."]}, "run_times": {"this_property": ["r²SCAN single point with band energies, 3 runs (4 atoms, 784 k-points): from 13 s (bands at 135 k-points) to 16 s (bands at 315 k-points) on 4 vCPUs (Intel Xeon), summing to 43 s.", "BoltzTraP2, band interpolation and Boltzmann transport, 2 runs (4 atoms, 5 bands): 11 s (135 irreducible k-points) and 12 s (315 irreducible k-points) on 4 vCPUs (Intel Xeon).", "Together these used 4.4 vCPU-minutes."]}}